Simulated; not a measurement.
{"kind": "the pinning of a ferroelectric domain wall by a point defect", "material": "Hf₀.₅Zr₀.₅O₂ (ordered, in planes that alternate along c)", "phase": "the polar orthorhombic phase (Pca2₁), with its long axis a, its polar and spacer layers of oxygen stacked along b, and its polar axis c. Its non-polar parent is taken as the cubic fluorite", "condition": "on its own relaxed lattice", "wall": "180° wall on (010), with the tetragonal pattern kept and the polar layers in register", "domains": "B is A under the operation (−a,b,−c) about a cation's site of the cubic fluorite. The tetragonal pattern is the oxygen columns' alternating shift along a.", "route": "As the wall moves, each oxygen stays within its own tetrahedron of cations.", "defect": "an interstitial O, with a charge of −2", "site": "at (0, 0, 0.5) of the non-polar parent's cell", "method": "Plane-wave PAW DFT at 0 K, with no applied field and no zero-point energy, in our DFT code, whose builds are named with the runs below. The main method is r²SCAN+rVV10, on whose forces the structures were relaxed. The periodic cell has 216 sites and two walls, and is 45 Å long. Its vectors are held at the clean cell's, midway through a step. The defect repeats every 7.3 Å along the wall, one to 53 Å², and every energy is for that area. A uniform background balances its charge, with no correction. Its images make a charged sheet, whose field can attract a wall that is more polarisable than a domain. One wall was put at 4 places, 5.0 Å apart. At each, the defect began on its own site, wherever the switching had carried that, and its diffusion wasn't searched. Deep in a domain the defect lies 13.9 Å or more from either wall. Each time DFT relaxed it, the learned potential PET-MAD then relaxed 11 shaken copies, and DFT tried the lowest other forms that it found, and those from the wall's other places, if any. PET-MAD also relaxed up to 16 starts each time with one nearby oxygen moved by about 1 Å. DFT tried up to three low forms from those, and any like forms from the other places, short of a hop, which lowered 1 of the 6 structures, by up to 0.20 eV. At its lowest place, the host's moves and any empty site count from a clean cell whose wall lies only about there, which can shift them by 0.1 Å or more. A climbing elastic band joins each place to the next. It began on the clean wall's path, and on another too where PET-MAD found a lower one from other orders of the moving rows. The values in r²SCAN, PBEsol, LDA and HSE06 are single points on the main method's structures, stretched to each one's own lattice, which tend to agree better than separate relaxations would. At this wall the LDA can favour the form halfway through a step, where it usually has no point. So its barriers, which count from a band's ends, can lie far under its highest climbs, as they did by 21 to 69% in three alloys that are rich in Zr. Our DFT code's energies are on a shifted 2×2×1 k-mesh, at a cutoff of 540 eV (510 in HSE06). Its search for lower electronic states was on for each of those points, which were closed shells, without spin.", "numerical_checks": "For 55 cases in AlN, GaN and ZnO, a cell of 1.5 or 2 times the area, with longer columns, changed 54 bindings by 0.012 eV on average (7% of their mean size, and 0.15 eV at most, though some under 0.04 eV rose by half or more), and one by 0.22 eV, or 46% (GaN's N vacancy with a charge of +3, which took another form in the wider cell). But the barrier through the defect, less the clean wall's, fell in 46 of the 47 that have one, on average by about 100% of its mean size, and in nine enough to change its sign. For three defects in PbTiO₃, at 2.25 times the area, those two changes were 27% and 87%. For six at HfO₂'s Pbca wall, at twice the area, they were 7% and 104%, and for a charged vacancy the second changed sign. At another of HfO₂'s (010) walls three bindings fell by 8 to 38%, most for a charged vacancy that had held the wall partway through a step. So barriers, and such bindings, hold only for the cell that is named. Other walls of fluorites, and the niobates, hadn't been compared so. In 16 cases VASP's bindings on the same structures differed by 4% on average. Three times as many shaken copies changed none of 15 defects in AlN, HfO₂ and PbTiO₃ by over 1 meV, but shakes can miss a lower form altogether. Only fluorites can have had such starts, and the method says if they did. ", "series": ["The 180° wall on (010), with the tetragonal pattern kept and the polar layers in register, moving so that each oxygen stays within its own tetrahedron of cations, in Hf₀.₅Zr₀.₅O₂ (ordered, in planes that alternate along c), on its own relaxed lattice, with a defect at (0, 0, 0.5) of the non-polar parent's cell, in a supercell of 216 sites, changing the defect", "The 180° wall on (010), with the tetragonal pattern kept and the polar layers in register, moving so that each oxygen stays within its own tetrahedron of cations, with an interstitial O, with a charge of −2, at (0, 0, 0.5) of the non-polar parent's cell, in a supercell of 216 sites, changing the crystal"], "lab_check": "No measured wall energy, barrier or binding energy was found for HfO₂ or ZrO₂, so these values are unchecked. Of the first twelve 180° walls calculated in Hf₀.₅Zr₀.₅O₂, the main method's lowest is the one that is locally Pbca, which is the one that has been imaged (PMC8814215). That is a weak test, since earlier calculations agree. A preprint's line scans find more La at two of HfO₂'s walls than in the domains (arXiv:2603.15041), and our mark, set beforehand, was that La paired with a vacancy binds by over 0.05 eV at more than half of the walls. It does so at four of the six that were calculated, one of them by only 0.07 eV, and the other two give no binding, since the vacancy hops. That too is weak, as it tests only a sign, and our rule for telling a hop was settled after those runs.", "doubts": ["The defect's own distortion blurs where the wall lies, so the wall's places are only numbered, as the bands join them. A wall can slide as it relaxes, and several starts can end as one, so the numbered places needn't be those where it was put, nor evenly spaced.", "Some of these results are doubtful; see the notes after them."], "frame": "The wall lies in the xy plane, with the domain A above it and B below, and a step moves it upwards, so that B grows. From the non-polar parent, A's cations are shifted against its anions towards +x, and B's towards −x, and at a 90° wall both towards +z as well. A row is a line of atoms along x.", "meanings": "The binding energy is how far the lowest of the wall's places lies below the defect deep in the domain that it prefers. It's about zero or negative for a defect that repels the wall. The highest climb is the largest rise from any place to a later one as the wall passes, where steps beyond those calculated are taken to have the clean barrier.", "binding_energy_eV": {"r²SCAN+rVV10": 0.088, "r²SCAN": 0.141, "PBEsol": 0.072, "LDA": 0.042, "HSE06": 0.165}, "energy_deep_in_B_less_that_deep_in_A_eV": {"r²SCAN+rVV10": 0.0, "r²SCAN": -0.001, "PBEsol": 0.0, "LDA": 0.001, "HSE06": -0.002}, "clean_wall's_barrier_eV": {"r²SCAN+rVV10": 0.141, "r²SCAN": 0.158, "PBEsol": 0.127, "LDA": 0.08, "HSE06": 0.145}, "highest_climb_to_pass_the_defect_upwards_and_downwards_eV": {"r²SCAN+rVV10": [0.498, 0.555], "r²SCAN": [0.486, 0.542], "PBEsol": [0.463, 0.485], "LDA": [0.467, 0.509], "HSE06": [0.478, 0.538]}, "as_the_wall_passes": {"states": ["defect deep in A, in a changed form", "wall at place 1", "top of band 1", "wall at place 2", "top of band 2", "wall at place 3", "top of band 3", "wall at place 4", "defect deep in B, in a changed form"], "energies_eV": {"r²SCAN+rVV10": [0.0, -0.006, 0.113, -0.03, 0.468, 0.045, 0.106, -0.088, 0.0], "r²SCAN": [0.0, -0.045, 0.056, -0.085, 0.401, -0.02, 0.037, -0.141, -0.001], "PBEsol": [0.0, -0.016, 0.09, -0.051, 0.413, 0.045, 0.112, -0.072, 0.0], "LDA": [0.0, 0.006, 0.134, 0.005, 0.467, 0.12, 0.18, -0.042, 0.001], "HSE06": [0.0, -0.09, 0.02, -0.107, 0.371, -0.043, 0.013, -0.167, -0.002]}}, "from_the_last_filled_level_to_the_first_empty_one_on_the_k-mesh_deep_in_A_deep_in_B_and_at_the_lowest_place_eV": {"about": "The charged sheet bends the bands across this cell, which can narrow these by 1 eV or more, and in a squat cell its images can widen them. So they're neither the crystal's gap nor a lone defect's level.", "r²SCAN+rVV10": [3.45, 3.47, 3.4], "HSE06": [4.42, 4.45, 4.4], "with_the_walls_and_no_defect": {"r²SCAN+rVV10": 4.5, "HSE06": 5.62}}, "structure_in_r²SCAN+rVV10": {"about": "The atoms within 3.9 Å of the defect at the lowest of the wall's places, in Å from it.", "atoms": ["O 0.000 0.000 0.000", "Hf 1.696 -1.022 0.581", "Zr -1.056 -0.578 -1.732", "Zr -0.859 1.767 0.782", "O 1.914 -0.377 -1.364", "O -1.916 1.192 -0.899", "O -1.949 -1.589 -0.266", "O 0.955 2.374 -0.090", "O 0.006 0.860 2.502", "O 0.300 -1.849 2.117", "O 0.825 -2.702 -0.213", "Hf 1.665 1.660 -1.846", "O -2.371 0.309 1.876", "O 0.264 0.627 -3.095", "O 2.648 0.401 1.832", "Zr -0.955 -3.226 0.788", "O 0.195 -2.007 -2.844", "Zr -1.100 -0.772 3.223", "Hf -3.606 -0.969 0.784", "O -2.248 -2.275 2.095"]}, "notes_on_the_results": {"doubts": ["Deep in A the defect shifted 1 of the rows beside it by over a third of a reversal.", "Deep in B the defect shifted 1 of the rows beside it by over a third of a reversal.", "In 2 of the 6 relaxed structures, which are marked below, a host atom lies over 1 Å from its place in the clean cell, so the defect has changed its form there. Any value that rests on them includes that change, which in so narrow a cell can take in a whole layer of oxygen. Such a layer can be half reversed, so the wall's places are then only nominal, a lower form at one place may have been refused as another's, and one step's barrier isn't like for like with other defects'.", "The extra oxygen is just like the host's, and can hold its own layer partly reversed. So two neighbouring places below can be the same wall with that oxygen moved sideways, and no one barrier is given for a step through the defect.", "At its lowest place the wall is partway through a step. Holding it there costs more for a larger area, so the binding depends on the defects' spacing.", "The defect has a changed form in both domains but not at 4 of the wall's places, so the barriers include undoing it. They're too high if it was only missed there, or was refused as a hop."]}, "run_times": ["r²SCAN+rVV10 relaxation of the unit cell in our DFT code, with starts or steps proposed by the learned potential PET-MAD, and its Berry phases (12 atoms): 55 s on 8 vCPUs (AMD EPYC).", "r²SCAN+rVV10 relaxations and elastic bands of a clean wall in our DFT code, with starts or steps proposed by the learned potential PET-MAD (108 atoms): 3,581 s on 8 vCPUs (AMD EPYC).", "r²SCAN+rVV10 single points in our DFT code, with a search for lower electronic states (108 atoms): 784 s on 8 vCPUs (AMD EPYC).", "r²SCAN+rVV10 relaxations and elastic bands of the clean wall in the defect's cell, in our DFT code, with starts or steps proposed by the learned potential PET-MAD (216 atoms): 1,965 s on 32 vCPUs (AMD EPYC).", "r²SCAN+rVV10 relaxations of the defect with the wall at one place, in our DFT code, with starts or steps proposed by the learned potential PET-MAD, 6 runs (217 atoms): 518 to 1,277 s each on 16 vCPUs (AMD EPYC, Intel Xeon).", "r²SCAN+rVV10 relaxations in our DFT code, where the defect's forms at the wall's places differed, from each other's, 2 runs (217 atoms): 3,723 to 9,069 s each on 16 vCPUs (Intel Xeon).", "a search by the learned potential PET-MAD for forms of the defect with one anion moved far, and r²SCAN+rVV10 relaxations in our DFT code of any low ones, 6 runs (217 atoms): 129 to 1,378 s each on 16 vCPUs (AMD EPYC, Intel Xeon).", "r²SCAN+rVV10 elastic bands of one step of the wall, in our DFT code, with starts or steps proposed by the learned potential PET-MAD, 3 runs (217 atoms): 1,265 to 3,523 s each on 16 vCPUs (AMD EPYC, Intel Xeon).", "r²SCAN+rVV10 single points in our DFT code, with a search for lower electronic states, 2 runs (216 to 217 atoms): 1,004 to 2,891 s each on 16 vCPUs (AMD EPYC).", "r²SCAN relaxation of the unit cell in our DFT code, with starts or steps proposed by the learned potential PET-MAD, and its Berry phases (12 atoms): 61 s on 8 vCPUs (AMD EPYC).", "r²SCAN single points in our DFT code, with a search for lower electronic states, 2 runs (216 to 217 atoms): 987 to 2,479 s each on 16 vCPUs (AMD EPYC).", "PBEsol relaxation of the unit cell in our DFT code, with starts or steps proposed by the learned potential PET-MAD, and its Berry phases (12 atoms): 62 s on 8 vCPUs (AMD EPYC).", "PBEsol single points in our DFT code, with a search for lower electronic states, 2 runs (216 to 217 atoms): 329 to 618 s each on 16 vCPUs (AMD EPYC, Intel Xeon).", "LDA relaxation of the unit cell in our DFT code, with starts or steps proposed by the learned potential PET-MAD, and its Berry phases (12 atoms): 55 s on 8 vCPUs (AMD EPYC).", "LDA single points in our DFT code, with a search for lower electronic states, 2 runs (216 to 217 atoms): 239 to 561 s each on 16 vCPUs (AMD EPYC).", "HSE06 relaxation of the unit cell in our DFT code, with starts or steps proposed by the learned potential PET-MAD (12 atoms): 60 s on 8 vCPUs (AMD EPYC).", "HSE06 single points in our DFT code, with a search for lower electronic states (216 atoms): 147 s on one H200.", "HSE06 single points in our DFT code, with a search for lower electronic states (217 atoms): 262 s on one H100."]}